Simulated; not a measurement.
{"formula": "Y2PdZn7", "space_group": "P-4m2", "property": "plasma frequency and Fermi velocity", "method": {"name": "r²SCAN", "program": "The DFT code and BoltzTraP2 26.3.1", "known_error": "In our tests on 28 metals, its plasma frequencies missed the measured ones by 13% in the median and were mostly too high, most of all in the magnets Fe and FeSn, at 1.7 and 2.6 times the measured."}, "notes": ["BoltzTraP2 interpolated the bands from 765 irreducible k-points. The sums over the Fermi surface are at 300 K, without spin–orbit coupling. The plasma frequency is Drude's, unscreened. All electrons are taken to have one mean free path λ, which isn't calculated. Correlations that make electrons heavier are left out."], "structure": {"cell": {"a": 4.065, "c": 10.713}, "sites": [["Y", "2g", 0, 0.5, 0.2536], ["Pd", "1a", 0, 0, 0], ["Zn", "1b", 0.5, 0.5, 0], ["Zn", "1c", 0.5, 0.5, 0.5], ["Zn", "1d", 0, 0, 0.5], ["Zn", "2g", 0, 0.5, 0.6351], ["Zn", "2g", 0, 0.5, 0.8607]], "relaxed_in": "r²SCAN", "starting_structure": "a calculated one from the Alexandria database"}, "values": {"plasma_frequency_eV": 5.53, "rms_fermi_velocity_1e5_m_per_s": 6.49, "resistivity_times_mean_free_path_1e-16_ohm_m2": 10.8, "lowest_plasma_frequency_eV": 4.58, "highest_plasma_frequency_eV": 5.94, "resistivity_times_mean_free_path_along_best_axis_1e-16_ohm_m2": 9.2, "resistivity_times_mean_free_path_along_worst_axis_1e-16_ohm_m2": 16.8}, "ground_state": {"method": "r²SCAN", "program": "dft", "energy_above_hull_meV_per_atom": 46, "magnetic_order": "none"}, "notes_on_the_results": {"notes": ["The plasma frequency is 5.94 eV in the ab plane and 4.58 along c, with a root mean square of 5.53. On their own k-mesh, these sums have 0.49 states per eV and atom at the Fermi level.", "The resistivity times λ is 9.20 × 10⁻¹⁶ Ω m² in the ab plane and 16.8 along c, with a harmonic mean of 10.8."]}, "run_times": {"this_property": ["r²SCAN single point with band energies (10 atoms, 256 k-points, bands at 50 k-points): 18 s on 4 vCPUs (AMD EPYC).", "r²SCAN single point with band energies, 6 runs (10 atoms, 256 k-points): from 11 s (bands at 126 k-points) to 34 s (bands at 320 k-points) on 16 vCPUs (AMD EPYC), summing to 2.1 min.", "BoltzTraP2, band interpolation and Boltzmann transport, 4 runs (10 atoms, 9 bands): from 7 s (50 irreducible k-points) to 15 s (765 irreducible k-points) on 4 vCPUs (AMD EPYC), summing to 38 s.", "Together these used 38 vCPU-minutes."]}}